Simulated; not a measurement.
{"formula": "NbW2Fe9", "space_group": "R-3m", "property": "magnetocrystalline anisotropy and orbital moments", "method": {"name": "r²SCAN with spin–orbit coupling, in the projected form, by second variation, summed by tetrahedra, without the spins' canting", "program": "dft", "known_error": "On 20 ferromagnetic metals in our tests, given their measured structures and orders, it had the measured easy direction for 16 and the anisotropy constant within a factor of two for 10, but another order can reverse its sign. r²SCAN has no unique form for spins that can tilt. On 60 random magnets with small cells, in the DFT code but with smearing, older PAW data and coarser k-meshes, the spin–orbit part in its multicollinear form, which we trust less, differed from the projected form's by a median of 21%, and had the other sign for 6."}, "notes": ["With so heavy an element, second variation can be a third off a self-consistent result.", "The anisotropy is for 0 K, and includes the dipolar energy. We haven't tested the orbital moments against measurements.", "An element's sites are numbered as they come in the structure.", "The remaining notes are on the crystal's structure and ground state.", "r²SCAN puts the magnetic metals Cr, Fe and Co too low in energy beside many of their compounds, so one that has been made can seem unstable, most of all where that element is among its competing phases.", "r²SCAN can give a metal moments that are too large, or that the real one lacks, and can choose the wrong order."], "structure": {"cell": {"a": 4.772, "c": 23.635}, "sites": [["Nb", "3a", 0, 0, 0], ["W", "6c", 0, 0, 0.1473], ["Fe", "3b", 0, 0, 0.5], ["Fe", "6c", 0, 0, 0.3329], ["Fe", "18h", 0.1653, 0.8347, 0.2481]], "relaxed_in": "r²SCAN", "starting_structure": "a calculated one from the Alexandria database"}, "values": {"anisotropy_constant_MJ_per_m3": -4.65, "anisotropy_energy_meV_per_magnetic_atom": -0.5, "easy_plane_at_right_angles_to": "c", "direction_is_clear_of_the_k_point_error": true, "field_that_turns_it_out_of_the_plane_T": 7.5, "spin_magnetisation_T": 1.56, "orbital_moments_μB": {"spins along c": {"Nb": -0.028, "W": 0.049, "Fe1": 0.112, "Fe2": 0.061, "Fe3": 0.05}, "spins along a": {"Nb": -0.032, "W": 0.058, "Fe1": 0.064, "Fe2": 0.05, "Fe3": 0.07}}}, "ground_state": {"method": "r²SCAN", "program": "dft", "energy_above_hull_meV_per_atom": 191, "magnetic_order": "ferrimagnetic"}, "notes_on_the_results": {"notes": ["Spin–orbit coupling is added to the collinear state by second variation. In r²SCAN the spin moments within atomic spheres are Nb −0.59, W −0.08, Fe1 2.47, Fe2 2.58, Fe3 2.54 μB. The magnetic atoms are taken to be those of Fe1, Fe2 and Fe3.", "The spins lie in the plane at right angles to c. Along c they cost 0.50 meV per magnetic atom more, so K = −4.65 MJ/m³, to within about 0.10 from the k-points and how they are summed.", "In meV per magnetic atom, the energy along a less that along c is made of −0.51 from spin–orbit coupling in second variation with smearing, −0.01 from removing the smearing and +0.02 from the dipolar fields between the atoms (without a sample's shape). Half the change in each element's spin–orbit energy is Nb +0.09, W −0.50, Fe −0.10. That splits what two elements cause together equally between them, and would add up to the first part if second order were exact.", "Orbital moments are means over a site's atoms, projected on orthogonalised (Löwdin) atomic orbitals, in second variation, and positive where parallel to the atom's spin.", "As a magnet it has no easy axis, and so no magnetic hardness.", "The dipolar part is summed over the spin density of the run without spin–orbit coupling. It leaves out each atom's field on itself, taking an atom to be all the points that lie nearest to it.", "In its projected form, r²SCAN sees the spin density only along the direction that is being tested, so a tilt of the spins away from that direction has no exchange field. Symmetry lets the spins cant when they lie along some of these directions. The projected form leaves out the energy of that canting, which can exceed the whole anisotropy, and reverse its sign.", "The finest k-mesh has 2,048 points. The directions' energies are summed on it by tetrahedra, which have no smearing but converge more slowly with the k-mesh. The density, the spin and orbital moments and the elements' shares have a Gaussian smearing of 0.1 eV. The PAW data and the cutoff, of 561 eV, are the defaults of the DFT code."]}, "run_times": {"this_property": ["r²SCAN single point (12 atoms, 256 k-points, spin-polarised): 34 s on 4 vCPUs (Intel Xeon).", "NumPy and SciPy, dipolar sum over the spin density: 8 s on 4 vCPUs (Intel Xeon).", "r²SCAN single point with force-theorem magnetic anisotropy, continued from the converged state (12 atoms, 256 k-points, 2,048-point k-mesh for the non-self-consistent bands, spin-polarised): 4.4 min on 4 vCPUs (Intel Xeon).", "Together these used 20 vCPU-minutes."]}}